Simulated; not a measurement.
{"material": "amorphous SiO₂/largely crystalline HfO₂ with an oxide layer of 75% In and 25% Ta", "family": "dipole layers between amorphous silica and largely crystalline hafnia", "design": {"dopant": "Ta", "codopant": "In", "share": 75}, "added_cations_1e14_per_cm2": {"In": 5.44, "Ta": 1.81}, "method": "Learned potentials made this structure. NEP89 quenched the two films, and PET-MAD relaxed them, and then, with every mass set to 25 u, melted the middle of the stack at 5000 K, held it at 3200 K for 4.5 ps, cooled it to 1400 K in 9 ps and then to 100 K, and relaxed it. r²SCAN at 500 eV (PAW, Γ point, dipole correction) then relaxed it for up to 12 steps, towards 0.12 eV/Å. Atoms tagged 0 stayed where the potentials put them, and those tagged 2 moved as one body. The undoped stacks' and crystalline oxides' values were calculated beforehand in the DFT code, with the same PAW files. A threshold shift is the vacuum step of a blank, which is the same stack with a layer of HfO₂, less this stack's.", "check_against_measurements": "This method missed its check: for six elements, differences between mean shifts were 0.32 V off, where 0.25 was allowed and predicting no change gives 0.44. That supports a large change's direction, and not its size. The other quantities are unchecked. No measured shift was compared for In.", "limits": "There is no silicon channel, gate metal or fixed charge, and the layer was put at the interface by hand. The potentials have no explicit long-range electrostatics. PET-MAD's energies favour large dipoles more than r²SCAN's do, so it probably exaggerates differences between layers. The slab's free faces can set its gap. The melt's height is fixed by an assumed volume for each oxide, which the added thickness mostly repeats.", "note": "This is one small glass. Its step scatters from glass to glass by 0.6 to 1.2 V, depending on the layer, so only the mean of many is a prediction. A state's shares are as the DFT code divides it among the atoms, and another division would give other shares.", "zero_of_the_shifts": "The blank only adds HfO₂ to HfO₂, which should shift nothing, yet its vacuum step lies 0.26 ± 0.05 V from that of the stack with no layer, for an unknown cause. So the zero of these shifts is unsure by about that much, and those from the blank were mostly more negative than the measured ones. This layer's mean shift is negative from the blank and positive from the stack with no layer, so the calculation doesn't show which way it moves a threshold.", "threshold_shift_of_all_cells_V": {"mean": -0.159, "standard_error": 0.066, "cells": 127, "mean_from_the_stack_with_no_layer": 0.106}, "r2SCAN": {"vacuum_step_hafnia_less_silica_eV": -2.223, "slab_gap_eV": 3.085, "highest_filled_state_shares": {"Si": 0.01, "O": 0.95, "Hf": 0.01, "In": 0.02, "Ta": 0.01}, "lowest_empty_state_shares": {"Si": 0.05, "O": 0.5, "Hf": 0.03, "In": 0.3, "Ta": 0.13}, "threshold_shift_V": 0.805, "largest_force_left_eV_per_angstrom": 0.063, "dopants": {"In": {"effective_coordination_number": 4.75, "oxygen_bond_angstrom": 2.121, "share_of_its_oxygens_on_Si": 0.52, "share_of_its_oxygens_on_Hf": 0.63}, "Ta": {"effective_coordination_number": 5.31, "oxygen_bond_angstrom": 1.967, "share_of_its_oxygens_on_Si": 0.25, "share_of_its_oxygens_on_Hf": 0.67}}, "Si_O_Si_bridges": 38, "oxygens_on_one_Si": 21, "O_O_bonds": 0}, "structure_from_the_learned_potentials": {"cell_angstrom": [10.5, 10.5, 29.0], "elements": "Si O O Si Si Si Si O O Si Si O Si O O O O O O Si O O Si O O O O Si O Si O Si O O O O O O Si O O O Si O Si O Si Si O Si O Si Si O O Si O O O O O O O Si O Si O O O O O O O O O Hf Hf Hf O O O Hf O Hf O Hf O Hf Hf Hf O O O Hf O O Hf Hf O O Hf Hf O O O Hf O O Hf O O Hf O O O O O Hf Hf O O Hf O O Hf O O Hf Hf O O O O O O O O O O O Hf O O O O In O O In O In O In O O O Ta O O O In Ta O O In O", "tags": "0001100000110101011101100110010111110111010011111000110111100100101010101212122222122221221121121121212111221112112121221122122221112112112111221111111111111111111111", "positions_angstrom": [[0.76, 0.581, 5.771], [4.452, 4.374, 7.937], [8.65, 3.185, 6.66], [4.844, 4.707, 11.514], [9.355, 4.629, 10.438], [4.683, 7.5, 6.47], [5.706, 1.906, 5.863], [0.191, 9.733, 6.477], [2.17, 0.05, 5.118], [8.631, 1.666, 6.071], [7.053, 6.758, 10.586], [8.347, 5.844, 10.733], [9.533, 9.768, 7.62], [2.13, 3.851, 14.03], [4.379, 6.017, 5.857], [8.851, 3.423, 11.424], [1.183, 1.844, 6.696], [0.49, 7.84, 10.588], [9.883, 6.831, 12.873], [9.222, 3.131, 12.998], [5.341, 3.475, 5.599], [3.869, 7.904, 10.713], [7.959, 2.507, 15.679], [3.704, 10.429, 7.373], [3.813, 7.754, 7.826], [3.742, 8.941, 14.264], [0.277, 5.207, 10.899], [9.352, 4.511, 7.264], [2.787, 3.875, 5.96], [3.492, 4.765, 14.241], [4.206, 8.718, 5.48], [9.23, 10.342, 16.611], [10.187, 9.857, 9.077], [10.272, 7.013, 15.458], [7.852, 2.631, 13.957], [6.309, 9.06, 13.504], [7.197, 1.58, 5.32], [5.781, 5.931, 11.066], [3.588, 3.462, 9.034], [5.665, 3.408, 11.873], [8.646, 0.603, 7.313], [3.713, 4.31, 10.414], [1.56, 3.396, 6.907], [2.054, 3.38, 8.453], [3.763, 8.626, 9.266], [4.178, 5.41, 12.859], [0.403, 6.635, 11.653], [5.201, 9.644, 14.554], [2.256, 9.251, 9.192], [7.62, 7.162, 7.619], [9.89, 1.242, 5.078], [4.726, 0.668, 8.403], [7.283, 9.501, 12.243], [10.096, 1.812, 12.997], [8.622, 8.436, 7.616], [0.882, 9.308, 10.004], [6.9, 6.976, 9.019], [4.054, 1.899, 9.3], [7.258, 8.2, 11.288], [9.582, 4.357, 8.86], [0.354, 4.46, 6.628], [2.306, 0.839, 16.442], [4.675, 0.869, 5.143], [4.265, 4.461, 6.312], [0.989, 10.348, 11.217], [3.661, 10.243, 5.748], [1.761, 6.34, 12.497], [8.454, 5.859, 7.035], [2.84, 6.089, 14.901], [5.608, 1.663, 7.48], [4.961, 9.832, 9.31], [6.298, 7.531, 6.732], [2.345, 3.519, 18.416], [6.656, 1.552, 23.92], [7.38, 5.372, 20.21], [5.218, 1.551, 22.394], [0.278, 0.024, 12.989], [10.473, 5.046, 22.39], [6.33, 10.3, 22.107], [9.101, 5.045, 23.858], [3.804, 6.806, 21.915], [10.468, 1.55, 22.391], [2.672, 1.249, 19.534], [5.215, 8.552, 22.4], [3.802, 10.304, 21.912], [7.803, 10.299, 23.492], [9.062, 3.29, 21.907], [3.864, 7.028, 19.732], [7.806, 6.798, 23.493], [7.806, 3.295, 23.49], [5.279, 6.974, 18.286], [10.058, 6.746, 18.109], [3.844, 8.556, 23.872], [0.81, 5.609, 14.371], [7.529, 3.454, 18.52], [9.056, 6.8, 21.908], [4.028, 10.286, 19.822], [8.982, 10.305, 19.736], [1.404, 8.551, 23.919], [10.282, 8.527, 20.189], [2.553, 6.8, 23.497], [9.02, 3.124, 19.816], [6.339, 3.299, 22.099], [10.267, 1.417, 20.258], [2.657, 8.837, 19.478], [3.723, 3.103, 19.736], [1.089, 3.298, 22.099], [6.662, 5.047, 23.92], [6.45, 1.668, 18.363], [8.805, 9.596, 12.919], [7.796, 8.537, 19.433], [2.555, 3.298, 23.494], [0.286, 4.846, 16.262], [7.789, 6.465, 15.1], [1.082, 6.8, 22.106], [5.079, 3.292, 18.294], [1.08, 10.301, 22.106], [8.775, 6.754, 19.77], [2.551, 10.302, 23.496], [9.096, 8.55, 23.863], [2.094, 6.469, 18.912], [6.645, 8.731, 17.643], [3.846, 1.551, 23.869], [3.811, 3.297, 21.911], [6.22, 5.052, 18.667], [6.331, 6.801, 22.109], [1.409, 5.048, 23.919], [10.467, 8.551, 22.392], [5.222, 5.048, 22.396], [6.614, 1.962, 16.346], [10.455, 9.965, 15.383], [10.342, 10.17, 17.965], [9.052, 10.301, 21.906], [4.624, 5.079, 20.132], [7.743, 1.417, 19.976], [6.656, 8.55, 23.922], [5.086, 1.584, 20.253], [8.287, 4.019, 16.114], [1.404, 1.554, 23.921], [10.21, 3.014, 18.235], [1.027, 8.187, 18.484], [4.949, 0.754, 14.286], [3.85, 5.049, 23.864], [9.096, 1.545, 23.865], [6.836, 0.418, 11.698], [1.197, 1.606, 18.133], [5.434, 10.282, 18.363], [9.869, 4.35, 13.756], [6.115, 1.848, 12.96], [1.969, 8.557, 16.769], [0.85, 4.881, 18.268], [8.331, 8.976, 16.244], [3.299, 7.628, 12.679], [5.028, 8.561, 20.379], [4.496, 3.655, 14.881], [9.104, 1.38, 15.981], [8.95, 5.789, 16.362], [7.684, 6.311, 17.809], [7.945, 0.106, 17.867], [10.105, 4.999, 20.179], [8.891, 8.039, 14.316], [1.888, 9.632, 15.253], [1.992, 0.678, 13.922], [5.621, 9.176, 16.013], [3.102, 2.11, 14.95], [1.299, 8.753, 13.667]]}, "structure_after_r2SCAN": {"cell_angstrom": [10.5, 10.5, 29.0], "elements": "Si O O Si Si Si Si O O Si Si O Si O O O O O O Si O O Si O O O O Si O Si O Si O O O O O O Si O O O Si O Si O Si Si O Si O Si Si O O Si O O O O O O O Si O Si O O O O O O O O O Hf Hf Hf O O O Hf O Hf O Hf O Hf Hf Hf O O O Hf O O Hf Hf O O Hf Hf O O O Hf O O Hf O O Hf O O O O O Hf Hf O O Hf O O Hf O O Hf Hf O O O O O O O O O O O Hf O O O O In O O In O In O In O O O Ta O O O In Ta O O In O", "tags": "0001100000110101011101100110010111110111010011111000110111100100101010101212122222122221221121121121212111221112112121221122122221112112112111221111111111111111111111", "positions_angstrom": [[0.76, 0.581, 5.771], [4.452, 4.374, 7.937], [8.65, 3.185, 6.66], [5.046, 4.575, 11.461], [9.5, 4.63, 10.438], [4.683, 7.5, 6.47], [5.706, 1.906, 5.863], [0.191, 9.733, 6.477], [2.17, 0.05, 5.118], [8.631, 1.666, 6.071], [7.226, 6.728, 10.594], [8.6, 5.929, 10.734], [9.533, 9.768, 7.62], [2.511, 3.724, 13.994], [4.379, 6.017, 5.857], [8.994, 3.457, 11.468], [1.183, 1.844, 6.696], [0.651, 7.747, 10.542], [10.228, 6.699, 12.877], [9.508, 3.061, 12.971], [5.341, 3.475, 5.599], [4.065, 7.853, 10.68], [8.406, 2.346, 15.673], [3.704, 10.429, 7.373], [3.813, 7.754, 7.826], [4.142, 8.818, 14.296], [0.479, 5.106, 10.838], [9.352, 4.511, 7.264], [2.787, 3.875, 5.96], [3.868, 4.649, 14.205], [4.206, 8.718, 5.48], [9.716, 10.192, 16.592], [10.248, 9.79, 9.064], [10.679, 6.868, 15.412], [8.191, 2.544, 13.981], [6.739, 8.962, 13.649], [7.197, 1.58, 5.32], [6.045, 5.753, 11.026], [3.6, 3.452, 9.029], [5.77, 3.206, 11.8], [8.646, 0.603, 7.313], [3.836, 4.273, 10.416], [1.56, 3.396, 6.907], [2.054, 3.38, 8.453], [3.86, 8.61, 9.26], [4.487, 5.316, 12.828], [0.671, 6.528, 11.589], [5.591, 9.518, 14.654], [2.363, 9.242, 9.23], [7.62, 7.162, 7.619], [9.89, 1.242, 5.078], [4.726, 0.668, 8.403], [7.594, 9.427, 12.318], [10.362, 1.731, 12.876], [8.622, 8.436, 7.616], [0.96, 9.247, 9.98], [6.969, 6.987, 9.049], [4.032, 1.881, 9.291], [7.397, 8.15, 11.348], [9.582, 4.357, 8.86], [0.354, 4.46, 6.628], [2.736, 0.675, 16.395], [4.675, 0.869, 5.143], [4.265, 4.461, 6.312], [1.08, 10.256, 11.214], [3.661, 10.243, 5.748], [2.065, 6.2, 12.38], [8.454, 5.859, 7.035], [3.197, 5.962, 14.872], [5.608, 1.663, 7.48], [5.034, 9.835, 9.284], [6.298, 7.531, 6.732], [2.892, 3.349, 18.452], [7.266, 1.366, 23.914], [7.981, 5.185, 20.23], [5.828, 1.365, 22.388], [0.566, -0.042, 13.025], [11.083, 4.861, 22.384], [6.94, 10.114, 22.102], [9.711, 4.86, 23.852], [4.414, 6.621, 21.909], [11.078, 1.365, 22.386], [3.28, 1.062, 19.49], [5.825, 8.367, 22.394], [4.412, 10.118, 21.906], [8.413, 10.114, 23.486], [9.672, 3.105, 21.901], [4.446, 6.84, 19.721], [8.416, 6.613, 23.487], [8.416, 3.11, 23.484], [5.859, 6.793, 18.28], [10.644, 6.577, 18.11], [4.454, 8.37, 23.866], [1.196, 5.49, 14.282], [8.102, 3.263, 18.557], [9.666, 6.615, 21.902], [4.612, 10.093, 19.829], [9.561, 10.119, 19.721], [2.014, 8.366, 23.914], [10.879, 8.354, 20.183], [3.163, 6.615, 23.491], [9.613, 2.954, 19.812], [6.949, 3.114, 22.093], [10.891, 1.237, 20.23], [3.253, 8.649, 19.446], [4.304, 2.931, 19.729], [1.699, 3.113, 22.093], [7.272, 4.861, 23.914], [7.022, 1.49, 18.409], [9.147, 9.452, 12.923], [8.384, 8.37, 19.42], [3.165, 3.113, 23.488], [0.766, 4.706, 16.217], [8.2, 6.285, 15.159], [1.692, 6.615, 22.1], [5.649, 3.127, 18.302], [1.69, 10.116, 22.1], [9.369, 6.582, 19.767], [3.161, 10.116, 23.49], [9.706, 8.365, 23.857], [2.691, 6.291, 18.86], [7.157, 8.543, 17.645], [4.456, 1.366, 23.863], [4.421, 3.112, 21.905], [6.814, 4.867, 18.691], [6.941, 6.616, 22.103], [2.019, 4.862, 23.914], [11.077, 8.366, 22.386], [5.832, 4.862, 22.39], [7.095, 1.782, 16.382], [10.877, 9.783, 15.327], [10.869, 9.999, 17.927], [9.662, 10.116, 21.9], [5.222, 4.902, 20.139], [8.351, 1.234, 20.008], [7.266, 8.364, 23.917], [5.672, 1.408, 20.252], [8.751, 3.84, 16.151], [2.014, 1.368, 23.915], [10.764, 2.846, 18.206], [1.61, 8.008, 18.467], [5.31, 0.626, 14.398], [4.46, 4.864, 23.859], [9.706, 1.36, 23.859], [7.141, 0.364, 11.841], [1.735, 1.413, 18.168], [6.033, 10.104, 18.408], [10.229, 4.218, 13.764], [6.381, 1.825, 13.055], [2.429, 8.419, 16.721], [1.413, 4.714, 18.197], [8.776, 8.834, 16.248], [3.532, 7.579, 12.64], [5.615, 8.365, 20.374], [4.887, 3.517, 14.8], [9.565, 1.213, 15.908], [9.437, 5.607, 16.354], [8.271, 6.131, 17.862], [8.512, -0.021, 17.874], [10.716, 4.822, 20.17], [9.224, 7.877, 14.309], [2.329, 9.496, 15.204], [2.328, 0.58, 13.885], [6.01, 9.002, 16.1], [3.46, 1.983, 14.89], [1.742, 8.638, 13.579]]}, "run_times": ["melt and quench of 2 cells with the learned potential PET-MAD, 64 runs (166 atoms): 2,047 to 6,101 s each on 4 vCPUs (AMD EPYC, Intel Xeon).", "r²SCAN relaxation, 128 runs (166 atoms): 127 to 1,337 s each on 16 vCPUs (AMD EPYC, Intel Xeon).", "HSE06 single point, 4 runs (166 atoms): 655 to 1,292 s each on 16 vCPUs (AMD EPYC, Intel Xeon)."]}